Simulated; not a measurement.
{"formula": "Ba4PtO", "space_group": "C2/c", "property": "orbital make-up of the electronic states", "method": {"name": "r²SCAN+rVV10, with Löwdin's projections of the states", "program": "our DFT code", "known_error": "In our tests on 61 crystals, our DFT code and VASP agreed within 0.05 eV on a centre and 1 point on a share nine times in ten, but another choice of orbitals often changes a share by 10 to 60% of itself, and typically moves a centre by 0.1 eV, or by 0.3 for an early metal's d and 0.7 for a metal's p."}, "notes": ["Our DFT code projects the states on free atoms' orbitals, made orthogonal by Löwdin's method, and our own script averages over energy, so counts and shares are approximate.", "The values leave out spin–orbit coupling."], "caution": "Some of these results are doubtful; see the notes after them.", "values": {"filled_shells": null, "shares_at_the_fermi_level_percent": null}, "structure": {"cell": {"a": 8.919, "b": 20.008, "c": 7.036, "beta": 128.65}, "sites": [["Ba", "8f", 0.1913, 0.1939, 0.1799], ["Ba", "8f", 0.2465, 0.4218, 0.2273], ["Pt", "4e", 0, 0.3141, 0.25], ["O", "4e", 0, 0.8608, 0.25]], "relaxed_in": "r²SCAN+rVV10", "starting_structure": "a calculated one from the Alexandria database"}, "ground_state": {"method": "r²SCAN+rVV10", "program": "our DFT code", "energy_above_hull_meV_per_atom": 115, "magnetic_order": "none"}, "notes_on_the_results": {"notes": ["A run for this analysis departs from the ground state's: a moment differs by 0.18 μB. So one of the two isn't converged, or they are in different states. For that reason its figures, which follow, don't count as the crystal's values. Filled states per atom, of the shells that this analysis covers, with their centre, and in brackets their mean energies around the 10% and the 90% mark: Ba 5p, 5.9 electrons at −14.09 eV (−14.43 to −13.63); Pt 5d, 9.5 electrons at −2.82 eV (−3.08 to −2.60); O 2p, 5.3 electrons at −3.70 eV (−3.93 to −3.09). Energies are from the Fermi level, and states are counted down to −12 eV, or −17 for Ba 5p. A shell may have gaps between its marks, and a little weight in a distant band can pull either one far out.", "A run for this analysis departs from the ground state's: a moment differs by 0.18 μB. So one of the two isn't converged, or they are in different states. For that reason its figures, which follow, don't count as the crystal's values. States at the Fermi level, per eV and per atom of each element: Ba 5d 0.707, Pt 5d 0.050 and O 2p 0.079. So the states there are 68% Ba 5d, 1% Pt 5d, 2% O 2p and 29% in other orbitals. The d shell of Ba is wide enough to take in part of its neighbours' states, so its share can be too high. All the states, of both spins, per eV and atom: 0.694 at the Fermi level. Below it they average 0.832 over 0.3 eV and 0.444 over 1.5 eV, and above it 0.627 and 0.984. Within 1.5 eV of the Fermi level, and averaged over about 0.1 eV, that density is highest (1.50) at +1.40 eV. Unaveraged, it is under 0.002, as in a gap or a very light band, from about −2.47 to −1.42 eV.", "The remaining notes are on the crystal's structure and ground state.", "Another structure of this formula, one from Alexandria in space group Cmcm, lies 15 meV per atom below the crystal.", "No moments are counted, by the atomic spheres and the net moment, but the run that gives the ground state's energy is spin-polarised, which the real crystal may not be. Its spin density's absolute value adds up to 0.22 μB per atom. Other results here may be for a state without spin."]}, "run_times": {"this_property": ["Our DFT code, r²SCAN+rVV10 single point with density of states, 4 runs (12 atoms, 10×10×10 k-mesh for the density of states, spin-polarised): from 7.5 min (6×6×6 k-mesh) to 24 min (8×8×8 k-mesh) on 16 vCPUs (Intel Xeon), summing to 62 min.", "Of these, the runs added for the analysis of the shells (methods run: r²SCAN+rVV10) used 7.4 vCPU-hours.", "Of these, the runs added for the analysis of the Fermi level (methods run: r²SCAN+rVV10) used 9.0 vCPU-hours.", "A calculation may also rest on runs that weren't added for it."]}}